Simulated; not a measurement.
{"material": "amorphous Ga₀.₉Hf₀.₁O₁.₁₃N₀.₂₈ on In₂AsP", "family": "amorphous insulators on silicon, germanium and other cubic channels", "design": {"channel": "In2AsP", "host": "Ga", "guest": "Hf", "share": 0.1, "nitrogen": 0.2}, "what": "one periodic stack of amorphous Ga₀.₉Hf₀.₁O₁.₁₃N₀.₂₈ and In₂AsP(001), with two interfaces", "formula": "Ga67Hf7In48As20N23O92P20", "method": "A stack is periodic, with two abrupt interfaces on In₂AsP(001), and has no native oxide, interlayer, hydrogen or fixed charge. Both of the channel's faces end in In. The insulator has just enough extra anions to take the electrons of the faces' cut bonds. The channel is an unstrained, ordered cell of eight atoms, and not a random alloy. The insulator was melted and quenched between the faces by the learned potential PET-MAD, with every mass set to 25 u, under restraints that keep the channel whole, its back bonds free of anions, the anions apart and the film unpolarised. Then r²SCAN relaxed it for up to about eight steps at one k-point, with the channel's inner planes held, and lined up the two sides by the potentials at their atoms. The insulator's edges are medians over 6 cells of the glass alone, which PET-MAD quenched and r²SCAN relaxed. They are from PBE0 with 1/ε∞ of exact exchange, in one snapshot of PET-MAD's zero-point and 300 K vibrations. The channel's edges are HSE06's at r²SCAN's lattice, with the valence edge raised as spin–orbit coupling raises r²SCAN's. The code is our DFT code, but for the channel's lattice and spin–orbit shift and the glass's ε∞, which are VASP's.", "check_against_measurements": {"summary": "This method failed its check, against internal photoemission from one group on 12 channels and photoemission from seven groups on silicon. Between channels, a change in the insulator's conduction edge over the channel's valence edge was 0.68 eV off (root mean square), where 0.5 was allowed and predicting no change gives 0.70. A change of insulator was 0.69 eV off for electrons, against 0.64, and 0.87 for holes, against 0.92. Without silica, both were about twice as far off as predicting no change. Against internal photoemission, the conduction edges of insulators other than silica lay 0.5 eV too low on silicon, on average, and 0.5 eV too high on germanium. Barriers for holes were 0.7 eV too high on average, and Al₂O₃'s and HfO₂'s on silicon 0.9 to 2.3 eV too high. Nine of the alloy channels weren't compared, SiGe among them. The channel's gap, which the barrier for electrons subtracts, is unchecked, as are the density, the permittivity and the bonds.", "properties": {}}, "caveats": ["The potential feels no long-range field, and it sets where the ions near the interface end up, and so the interface's dipole. Melting eight pairs again in r²SCAN moved their mean barriers by up to 0.7 eV, and the standard errors leave that out.", "A stack has a gap if r²SCAN gives it over 0.3 eV at its one k-point. The others are averaged in, and the mean is unsound if they are the majority.", "By our own rule, a cell is partly crystallised if its cations' strongest Bragg peak is over half a perfect crystal's. Glassy ones have 0.15 to 0.4 of it, and some lie between.", "The hybrid's gaps of these glasses can miss those of real films by about 2 eV either way. Silica's is 9.9 eV against a measured 8.9 (Afanas'ev and Stesmans, 2000)."], "this_stack": {"electron_barrier_ev": 1.177, "hole_barrier_ev": 2.004, "r2scan_gap_at_one_k_point_ev": 1.355}, "mean_of_all_stacks": {"electron_barrier_ev": 1.243, "hole_barrier_ev": 1.94, "percent_with_a_gap": 100.0}, "partly_crystallised": false, "strongest_bragg_peak_of_the_cations": 0.146, "mean_atom_of_the_channel_faces": {"bonds_to_insulator_anions": 2.25, "bonds_to_insulator_cations": 0.25, "bonds_along_the_face": 0.0, "share_with_under_four_bonds": 0.0}, "largest_force_left_ev_angstrom": 0.097, "quench_ps": 14.1, "structure_from_learned_potential": {"lattice_angstrom": [[12.012, 0.0, 0.0], [0.0, 12.012, 0.0], [0.0, 0.0, 34.284]], "sites_fractional": [["In", 0.0261, 0.0209, 0.4342], ["In", 0.2545, 0.2631, 0.4379], ["In", 0.0402, 0.5029, 0.4396], ["In", 0.2554, 0.7437, 0.4296], ["In", 0.4921, 0.9884, 0.4447], ["In", 0.7124, 0.211, 0.4422], ["In", 0.4877, 0.4421, 0.4535], ["In", 0.7492, 0.7714, 0.4406], ["P", 0.131, 0.3745, 0.3901], ["As", 0.3757, 0.1185, 0.3955], ["P", 0.1252, 0.8738, 0.3934], ["As", 0.3909, 0.6038, 0.3952], ["P", 0.6201, 0.3637, 0.3999], ["As", 0.8707, 0.1263, 0.3963], ["P", 0.6199, 0.8772, 0.3957], ["As", 0.8745, 0.6183, 0.4023], ["In", 0.002, 0.2497, 0.3504], ["In", 0.2484, 0.001, 0.3502], ["In", 0.9967, 0.7441, 0.3524], ["In", 0.2513, 0.505, 0.3491], ["In", 0.4998, 0.2452, 0.3516], ["In", 0.7441, 0.9982, 0.351], ["In", 0.5022, 0.7446, 0.3517], ["In", 0.745, 0.4973, 0.3541], ["P", 0.125, 0.125, 0.3066], ["As", 0.375, 0.375, 0.3066], ["P", 0.125, 0.625, 0.3066], ["As", 0.375, 0.875, 0.3066], ["P", 0.625, 0.125, 0.3066], ["As", 0.875, 0.375, 0.3066], ["P", 0.625, 0.625, 0.3066], ["As", 0.875, 0.875, 0.3066], ["In", 0.004, 0.0, 0.2628], ["In", 0.246, 0.25, 0.2628], ["In", 0.004, 0.5, 0.2628], ["In", 0.246, 0.75, 0.2628], ["In", 0.504, 0.0, 0.2628], ["In", 0.746, 0.25, 0.2628], ["In", 0.504, 0.5, 0.2628], ["In", 0.746, 0.75, 0.2628], ["P", 0.125, 0.375, 0.219], ["As", 0.375, 0.125, 0.219], ["P", 0.125, 0.875, 0.219], ["As", 0.375, 0.625, 0.219], ["P", 0.625, 0.375, 0.219], ["As", 0.875, 0.125, 0.219], ["P", 0.625, 0.875, 0.219], ["As", 0.875, 0.625, 0.219], ["In", 0.004, 0.25, 0.1752], ["In", 0.246, 0.0, 0.1752], ["In", 0.004, 0.75, 0.1752], ["In", 0.246, 0.5, 0.1752], ["In", 0.504, 0.25, 0.1752], ["In", 0.746, 0.0, 0.1752], ["In", 0.504, 0.75, 0.1752], ["In", 0.746, 0.5, 0.1752], ["P", 0.125, 0.125, 0.1314], ["As", 0.375, 0.375, 0.1314], ["P", 0.125, 0.625, 0.1314], ["As", 0.375, 0.875, 0.1314], ["P", 0.625, 0.125, 0.1314], ["As", 0.875, 0.375, 0.1314], ["P", 0.625, 0.625, 0.1314], ["As", 0.875, 0.875, 0.1314], ["In", 0.0044, 0.0019, 0.0864], ["In", 0.2486, 0.2475, 0.0894], ["In", 0.0058, 0.5037, 0.0861], ["In", 0.2483, 0.7457, 0.0887], ["In", 0.5053, 0.0046, 0.0873], ["In", 0.749, 0.2465, 0.0892], ["In", 0.5087, 0.5, 0.0863], ["In", 0.7453, 0.7483, 0.0873], ["P", 0.1389, 0.3767, 0.0466], ["As", 0.388, 0.1461, 0.0416], ["P", 0.1386, 0.8779, 0.0459], ["As", 0.3872, 0.6365, 0.0436], ["P", 0.6403, 0.3742, 0.0425], ["As", 0.8692, 0.1253, 0.0436], ["P", 0.6353, 0.885, 0.0455], ["As", 0.8767, 0.6329, 0.0398], ["In", 0.0055, 0.2569, 0.0074], ["In", 0.2796, 0.993, 0.0054], ["In", 0.9917, 0.7873, 0.9999], ["In", 0.2631, 0.5044, 0.0017], ["In", 0.5455, 0.243, 0.9952], ["In", 0.756, 0.9875, 0.9928], ["In", 0.4893, 0.7964, 0.0026], ["In", 0.7893, 0.4665, 0.9985], ["O", 0.5035, 0.5413, 0.8089], ["O", 0.8097, 0.4791, 0.6278], ["O", 0.5705, 0.1515, 0.7742], ["O", 0.8612, 0.6715, 0.6167], ["O", 0.3793, 0.4333, 0.8768], ["Ga", 0.9033, 0.2937, 0.5129], ["O", 0.5917, 0.0576, 0.6196], ["O", 0.0227, 0.5687, 0.912], ["O", 0.1916, 0.701, 0.6956], ["O", 0.7617, 0.5222, 0.7271], ["Ga", 0.0226, 0.4735, 0.7863], ["O", 0.4049, 0.9962, 0.7461], ["O", 0.3851, 0.7539, 0.7594], ["Ga", 0.5015, 0.1739, 0.5995], ["Ga", 0.4512, 0.0762, 0.7906], ["Ga", 0.4583, 0.7375, 0.4937], ["Ga", 0.8107, 0.0967, 0.8289], ["O", 0.8767, 0.8431, 0.4703], ["Ga", 0.4898, 0.8706, 0.757], ["Ga", 0.5377, 0.001, 0.9427], ["O", 0.6195, 0.0978, 0.9752], ["O", 0.4011, 0.0396, 0.4956], ["Ga", 0.4247, 0.6033, 0.7693], ["Ga", 0.1486, 0.6801, 0.9397], ["O", 0.024, 0.774, 0.9364], ["Ga", 0.414, 0.1891, 0.51], ["Ga", 0.267, 0.5362, 0.4945], ["N", 0.4109, 0.9236, 0.9668], ["Ga", 0.5978, 0.8988, 0.6004], ["Ga", 0.1404, 0.6901, 0.5491], ["Ga", 0.2227, 0.1813, 0.7921], ["N", 0.0325, 0.323, 0.8874], ["Ga", 0.7355, 0.8228, 0.6882], ["O", 0.2326, 0.6927, 0.5959], ["O", 0.265, 0.2007, 0.5288], ["O", 0.6726, 0.4824, 0.9534], ["Ga", 1.0, 0.2376, 0.8421], ["O", 0.4548, 0.8621, 0.62], ["Ga", 0.8605, 0.2265, 0.6683], ["O", 0.5902, 0.8222, 0.72], ["O", 0.0693, 0.178, 0.7992], ["O", 0.1935, 0.9907, 0.543], ["Hf", 0.695, 0.6044, 0.6125], ["N", 0.9521, 0.6026, 0.769], ["Ga", 0.1107, 0.3854, 0.5224], ["O", 0.7324, 0.9658, 0.8331], ["Ga", 0.9852, 0.1686, 0.7517], ["Ga", 0.5484, 0.685, 0.6961], ["O", 0.9213, 0.1236, 0.8631], ["O", 0.1119, 0.1, 0.6042], ["N", 0.0325, 0.2346, 0.5386], ["O", 0.1465, 0.1388, 0.4575], ["Ga", 0.6946, 0.387, 0.5267], ["Ga", 0.9387, 0.9841, 0.6771], ["N", 0.2973, 0.2304, 0.8985], ["O", 0.86, 0.0958, 0.778], ["N", 0.1048, 0.3923, 0.7523], ["Ga", 0.7682, 0.3674, 0.7346], ["Ga", 0.0309, 0.0195, 0.9563], ["Ga", 0.5862, 0.9534, 0.8549], ["Ga", 0.5033, 0.5303, 0.5414], ["O", 0.1881, 0.3877, 0.9496], ["Ga", 0.2363, 0.7795, 0.7424], ["O", 0.2313, 0.8985, 0.6248], ["Ga", 0.3586, 0.9827, 0.6313], ["O", 0.9313, 0.3622, 0.8157], ["N", 0.4741, 0.2893, 0.6351], ["Ga", 0.6866, 0.8115, 0.5343], ["O", 0.9093, 0.7397, 0.8558], ["O", 0.6289, 0.0807, 0.4737], ["N", 0.7547, 0.2568, 0.4998], ["O", 0.8435, 0.4894, 0.8704], ["Ga", 0.034, 0.3847, 0.7054], ["N", 0.1215, 0.5978, 0.9844], ["Ga", 0.6508, 0.7636, 0.9222], ["N", 0.5345, 0.0678, 0.8897], ["O", 0.7781, 0.6699, 0.9194], ["Ga", 0.8867, 0.6106, 0.7206], ["N", 0.1797, 0.5287, 0.5429], ["O", 0.8352, 0.8031, 0.547], ["O", 0.2168, 0.3903, 0.4823], ["Ga", 0.5151, 0.4811, 0.8574], ["O", 0.0079, 0.0167, 0.4948], ["Ga", 0.0518, 0.4762, 0.9594], ["O", 0.9757, 0.5224, 0.686], ["O", 0.3862, 0.8354, 0.4592], ["Ga", 0.3703, 0.3571, 0.9247], ["O", 0.9847, 0.413, 0.4894], ["Ga", 0.6646, 0.5511, 0.7715], ["O", 0.9598, 0.9761, 0.5712], ["Ga", 0.5297, 0.5501, 0.9475], ["O", 0.5137, 0.933, 0.807], ["O", 0.13, 0.3114, 0.672], ["Ga", 0.9166, 0.2671, 0.9258], ["Ga", 0.2874, 0.5817, 0.6884], ["O", 0.4222, 0.6457, 0.6706], ["Ga", 0.1512, 0.2589, 0.9197], ["O", 0.2765, 0.7357, 0.925], ["N", 0.9067, 0.2842, 0.7175], ["O", 0.7064, 0.6748, 0.7998], ["O", 0.9983, 0.0287, 0.7256], ["Hf", 0.7688, 0.7944, 0.829], ["O", 0.538, 0.1871, 0.5459], ["Ga", 0.2455, 0.5341, 0.5958], ["O", 0.4054, 0.4694, 0.9617], ["O", 0.0711, 0.4931, 0.6109], ["O", 0.3464, 0.3302, 0.7153], ["O", 0.1479, 0.7734, 0.7838], ["Ga", 0.8183, 0.3489, 0.6008], ["Ga", 0.6738, 0.1109, 0.5271], ["O", 0.5692, 0.5834, 0.8951], ["O", 0.7466, 0.902, 0.6274], ["O", 0.5956, 0.4919, 0.645], ["Ga", 0.3634, 0.0887, 0.8779], ["O", 0.622, 0.7552, 0.4898], ["O", 0.6373, 0.8101, 0.8704], ["Ga", 0.3541, 0.296, 0.8456], ["Ga", 0.2838, 0.0426, 0.7161], ["O", 0.4134, 0.2815, 0.4671], ["Ga", 0.2364, 0.1581, 0.5794], ["Ga", 0.9598, 0.1327, 0.5866], ["Ga", 0.2578, 0.3949, 0.7518], ["Ga", 0.7447, 0.072, 0.6179], ["O", 0.5115, 0.2955, 0.8422], ["N", 0.0379, 0.1752, 0.9499], ["N", 0.4235, 0.5783, 0.4937], ["Ga", 0.1093, 0.9426, 0.5926], ["O", 0.787, 0.1333, 0.5695], ["N", 0.0142, 0.8768, 0.6473], ["N", 0.9259, 0.3837, 0.9686], ["O", 0.8923, 0.8426, 0.7892], ["O", 0.3144, 0.9502, 0.8824], ["Ga", 0.0941, 0.3434, 0.6213], ["N", 0.342, 0.1333, 0.8242], ["N", 0.9194, 0.939, 0.9789], ["N", 0.6995, 0.3972, 0.7864], ["Ga", 0.8795, 0.957, 0.7539], ["O", 0.6558, 0.4056, 0.8726], ["O", 0.2045, 0.1451, 0.7416], ["Ga", 0.0014, 0.4703, 0.8702], ["Hf", 0.9731, 0.8648, 0.516], ["O", 0.6543, 0.5227, 0.5614], ["O", 0.6584, 0.7076, 0.6603], ["O", 0.3711, 0.0856, 0.591], ["N", 0.2949, 0.4736, 0.6478], ["O", 0.3038, 0.5457, 0.7431], ["N", 0.3943, 0.8043, 0.5385], ["Ga", 0.4468, 0.515, 0.6347], ["O", 0.7321, 0.2643, 0.6344], ["O", 0.6331, 0.7474, 0.5816], ["Hf", 0.316, 0.291, 0.662], ["Hf", 0.8952, 0.8308, 0.604], ["Ga", 0.7216, 0.5237, 0.9033], ["O", 0.8345, 0.3933, 0.5514], ["O", 0.1765, 0.6055, 0.4574], ["Ga", 0.2952, 0.885, 0.9281], ["Ga", 0.6061, 0.2742, 0.7987], ["O", 0.3293, 0.0953, 0.6682], ["O", 0.6592, 0.3018, 0.707], ["O", 0.8007, 0.9533, 0.7073], ["Hf", 0.6248, 0.2381, 0.8927], ["O", 0.5486, 0.5895, 0.7377], ["O", 0.1102, 0.7745, 0.5054], ["O", 0.8594, 0.7448, 0.7009], ["O", 0.56, 0.6957, 0.9598], ["Hf", 0.0136, 0.7098, 0.8051], ["O", 0.0418, 0.7894, 0.5746], ["O", 0.2716, 0.3342, 0.802], ["O", 0.232, 0.2957, 0.6042], ["O", 0.514, 0.286, 0.9352], ["O", 0.2212, 0.9029, 0.7097], ["Ga", 0.3259, 0.932, 0.5228], ["Ga", 0.9467, 0.5505, 0.634], ["Ga", 0.7829, 0.3854, 0.8337], ["O", 0.0673, 0.5562, 0.8322], ["N", 0.4209, 0.5768, 0.5853], ["Ga", 0.3844, 0.7375, 0.587], ["Ga", 0.1219, 0.1203, 0.5102], ["O", 0.5529, 0.4069, 0.5114], ["O", 0.6419, 0.9552, 0.5493], ["O", 0.6589, 0.9005, 0.9459], ["O", 0.7679, 0.2389, 0.9188], ["Ga", 0.9255, 0.6948, 0.9071], ["N", 0.8833, 0.0924, 0.643], ["Ga", 0.153, 0.8311, 0.6663], ["O", 0.7216, 0.2236, 0.838], ["O", 0.9508, 0.2844, 0.6183], ["O", 0.1779, 0.9698, 0.9553], ["Ga", 0.606, 0.3356, 0.66]]}, "structure_after_r2scan": {"lattice_angstrom": [[12.012, 0.0, 0.0], [0.0, 12.012, 0.0], [0.0, 0.0, 34.284]], "sites_fractional": [["In", 0.0213, 0.0162, 0.4316], ["In", 0.248, 0.2677, 0.4364], ["In", 0.0322, 0.51, 0.4384], ["In", 0.2538, 0.7425, 0.4273], ["In", 0.4828, 0.9856, 0.4413], ["In", 0.7055, 0.1972, 0.4351], ["In", 0.4828, 0.4494, 0.4527], ["In", 0.7399, 0.7723, 0.44], ["P", 0.124, 0.378, 0.3896], ["As", 0.371, 0.1219, 0.3946], ["P", 0.1235, 0.8714, 0.3916], ["As", 0.3912, 0.6023, 0.3943], ["P", 0.6165, 0.3639, 0.3992], ["As", 0.871, 0.1226, 0.3927], ["P", 0.6146, 0.8758, 0.3934], ["As", 0.8679, 0.621, 0.4018], ["In", 0.0019, 0.2496, 0.3494], ["In", 0.2472, 0.0006, 0.3497], ["In", 0.9937, 0.7416, 0.3519], ["In", 0.2492, 0.503, 0.349], ["In", 0.4989, 0.2452, 0.351], ["In", 0.7419, 0.9947, 0.3498], ["In", 0.5011, 0.7429, 0.3505], ["In", 0.7429, 0.4949, 0.3541], ["P", 0.125, 0.125, 0.3066], ["As", 0.375, 0.375, 0.3066], ["P", 0.125, 0.625, 0.3066], ["As", 0.375, 0.875, 0.3066], ["P", 0.625, 0.125, 0.3066], ["As", 0.875, 0.375, 0.3066], ["P", 0.625, 0.625, 0.3066], ["As", 0.875, 0.875, 0.3066], ["In", 0.004, 0.0, 0.2628], ["In", 0.246, 0.25, 0.2628], ["In", 0.004, 0.5, 0.2628], ["In", 0.246, 0.75, 0.2628], ["In", 0.504, 0.0, 0.2628], ["In", 0.746, 0.25, 0.2628], ["In", 0.504, 0.5, 0.2628], ["In", 0.746, 0.75, 0.2628], ["P", 0.125, 0.375, 0.219], ["As", 0.375, 0.125, 0.219], ["P", 0.125, 0.875, 0.219], ["As", 0.375, 0.625, 0.219], ["P", 0.625, 0.375, 0.219], ["As", 0.875, 0.125, 0.219], ["P", 0.625, 0.875, 0.219], ["As", 0.875, 0.625, 0.219], ["In", 0.004, 0.25, 0.1752], ["In", 0.246, 0.0, 0.1752], ["In", 0.004, 0.75, 0.1752], ["In", 0.246, 0.5, 0.1752], ["In", 0.504, 0.25, 0.1752], ["In", 0.746, 0.0, 0.1752], ["In", 0.504, 0.75, 0.1752], ["In", 0.746, 0.5, 0.1752], ["P", 0.125, 0.125, 0.1314], ["As", 0.375, 0.375, 0.1314], ["P", 0.125, 0.625, 0.1314], ["As", 0.375, 0.875, 0.1314], ["P", 0.625, 0.125, 0.1314], ["As", 0.875, 0.375, 0.1314], ["P", 0.625, 0.625, 0.1314], ["As", 0.875, 0.875, 0.1314], ["In", 0.0008, 0.0046, 0.087], ["In", 0.2454, 0.2499, 0.0894], ["In", 0.0028, 0.5055, 0.0856], ["In", 0.2435, 0.7495, 0.089], ["In", 0.5018, 0.0074, 0.0873], ["In", 0.7472, 0.2479, 0.0888], ["In", 0.5067, 0.5015, 0.0867], ["In", 0.7422, 0.7495, 0.0868], ["P", 0.1325, 0.3746, 0.0457], ["As", 0.379, 0.1439, 0.0412], ["P", 0.1267, 0.8759, 0.0451], ["As", 0.384, 0.64, 0.0449], ["P", 0.6325, 0.373, 0.0422], ["As", 0.8621, 0.1215, 0.0429], ["P", 0.6285, 0.8863, 0.0452], ["As", 0.8701, 0.6315, 0.0387], ["In", 0.9955, 0.2551, 0.0063], ["In", 0.2656, 0.9926, 0.0051], ["In", 0.9731, 0.7936, 0.9997], ["In", 0.2563, 0.5099, 0.0048], ["In", 0.5306, 0.2439, 0.9951], ["In", 0.7404, 0.9895, 0.9908], ["In", 0.4786, 0.8007, 0.0029], ["In", 0.779, 0.4653, 0.9977], ["O", 0.479, 0.5469, 0.8093], ["O", 0.7982, 0.4827, 0.6243], ["O", 0.5428, 0.164, 0.7698], ["O", 0.8515, 0.6822, 0.6182], ["O", 0.3614, 0.4326, 0.8763], ["Ga", 0.8855, 0.3019, 0.5077], ["O", 0.5809, 0.0672, 0.6141], ["O", 0.0043, 0.5659, 0.9131], ["O", 0.1725, 0.712, 0.6925], ["O", 0.7361, 0.5267, 0.7285], ["Ga", 0.0031, 0.4659, 0.7874], ["O", 0.391, 0.9975, 0.744], ["O", 0.3604, 0.7581, 0.7594], ["Ga", 0.4943, 0.1854, 0.5971], ["Ga", 0.4316, 0.0801, 0.7889], ["Ga", 0.4513, 0.739, 0.4922], ["Ga", 0.7892, 0.095, 0.8315], ["O", 0.866, 0.8533, 0.4668], ["Ga", 0.4684, 0.8711, 0.759], ["Ga", 0.5207, 0.0013, 0.9423], ["O", 0.6046, 0.1, 0.9735], ["O", 0.4005, 0.0448, 0.4941], ["Ga", 0.3993, 0.6075, 0.769], ["Ga", 0.1359, 0.6785, 0.9411], ["O", 0.0106, 0.7706, 0.9372], ["Ga", 0.4078, 0.1941, 0.5072], ["Ga", 0.2575, 0.5388, 0.4943], ["N", 0.3953, 0.9237, 0.9664], ["Ga", 0.5872, 0.9124, 0.5979], ["Ga", 0.1225, 0.6915, 0.5486], ["Ga", 0.2051, 0.1841, 0.7905], ["N", 0.0132, 0.3213, 0.8862], ["Ga", 0.7188, 0.8152, 0.6986], ["O", 0.22, 0.6979, 0.593], ["O", 0.2585, 0.2058, 0.5251], ["O", 0.6574, 0.4784, 0.9532], ["Ga", 0.9794, 0.2356, 0.8417], ["O", 0.4394, 0.8755, 0.6162], ["Ga", 0.7957, 0.2247, 0.6818], ["O", 0.5739, 0.8153, 0.7256], ["O", 0.0521, 0.1778, 0.799], ["O", 0.1868, 0.9905, 0.5372], ["Hf", 0.6847, 0.6161, 0.6138], ["N", 0.9285, 0.5941, 0.7716], ["Ga", 0.0961, 0.3888, 0.5193], ["O", 0.7131, 0.9636, 0.8346], ["Ga", 0.9574, 0.1723, 0.7546], ["Ga", 0.5308, 0.6856, 0.6966], ["O", 0.9028, 0.1221, 0.8641], ["O", 0.1016, 0.1107, 0.5959], ["N", 0.0217, 0.2375, 0.5287], ["O", 0.1462, 0.1344, 0.4528], ["Ga", 0.6578, 0.3235, 0.5234], ["Ga", 0.9104, 0.9969, 0.6785], ["N", 0.2791, 0.228, 0.8966], ["O", 0.8369, 0.0943, 0.7805], ["N", 0.0876, 0.392, 0.7517], ["Ga", 0.7521, 0.3762, 0.7388], ["Ga", 0.0148, 0.0183, 0.9544], ["Ga", 0.566, 0.9521, 0.8557], ["Ga", 0.5002, 0.5388, 0.5412], ["O", 0.1781, 0.3809, 0.946], ["Ga", 0.2132, 0.7856, 0.7402], ["O", 0.2113, 0.9119, 0.6228], ["Ga", 0.3425, 0.9933, 0.6278], ["O", 0.9067, 0.3545, 0.8137], ["N", 0.4543, 0.2979, 0.6328], ["Ga", 0.6758, 0.8078, 0.5343], ["O", 0.8922, 0.7353, 0.857], ["O", 0.6237, 0.0673, 0.4675], ["N", 0.7509, 0.2291, 0.4928], ["O", 0.8241, 0.4816, 0.8709], ["Ga", 0.0123, 0.38, 0.7057], ["N", 0.1135, 0.5902, 0.9841], ["Ga", 0.6309, 0.7596, 0.9224], ["N", 0.5145, 0.0676, 0.8897], ["O", 0.7603, 0.6677, 0.9189], ["Ga", 0.8685, 0.6059, 0.7229], ["N", 0.1645, 0.5303, 0.5416], ["O", 0.8254, 0.8037, 0.5448], ["O", 0.205, 0.394, 0.4804], ["Ga", 0.4915, 0.4952, 0.8591], ["O", 0.0029, 0.0165, 0.4915], ["Ga", 0.0439, 0.4711, 0.959], ["O", 0.9514, 0.5181, 0.6868], ["O", 0.382, 0.8367, 0.4566], ["Ga", 0.3421, 0.3599, 0.9252], ["O", 0.9682, 0.4242, 0.4879], ["Ga", 0.6371, 0.5532, 0.7734], ["O", 0.9516, 0.9853, 0.5675], ["Ga", 0.5152, 0.5486, 0.9498], ["O", 0.4952, 0.9394, 0.8071], ["O", 0.1077, 0.3152, 0.6698], ["Ga", 0.8979, 0.2665, 0.9251], ["Ga", 0.2668, 0.5909, 0.6866], ["O", 0.404, 0.6565, 0.6701], ["Ga", 0.1328, 0.2532, 0.9172], ["O", 0.2616, 0.7359, 0.9251], ["N", 0.8839, 0.288, 0.7233], ["O", 0.6862, 0.6739, 0.8016], ["O", 0.9758, 0.0346, 0.7277], ["Hf", 0.7512, 0.7921, 0.831], ["O", 0.5414, 0.2064, 0.542], ["Ga", 0.234, 0.5377, 0.5937], ["O", 0.3882, 0.472, 0.9617], ["O", 0.0537, 0.4998, 0.611], ["O", 0.3288, 0.3403, 0.7129], ["O", 0.1222, 0.7704, 0.7808], ["Ga", 0.8041, 0.3521, 0.5973], ["Ga", 0.6812, 0.0905, 0.52], ["O", 0.5505, 0.59, 0.8972], ["O", 0.7419, 0.9238, 0.6182], ["O", 0.5789, 0.5047, 0.6467], ["Ga", 0.3452, 0.0868, 0.8764], ["O", 0.6142, 0.7521, 0.4889], ["O", 0.6163, 0.8084, 0.8708], ["Ga", 0.3352, 0.2943, 0.8456], ["Ga", 0.2717, 0.049, 0.7141], ["O", 0.4088, 0.2885, 0.4651], ["Ga", 0.2286, 0.1755, 0.5764], ["Ga", 0.9542, 0.1472, 0.5725], ["Ga", 0.2397, 0.3987, 0.7507], ["Ga", 0.7368, 0.0879, 0.6141], ["O", 0.4912, 0.2788, 0.8446], ["N", 0.0206, 0.1734, 0.9483], ["N", 0.414, 0.581, 0.4933], ["Ga", 0.1023, 0.9536, 0.5856], ["O", 0.7859, 0.1306, 0.5643], ["N", 0.9883, 0.892, 0.6488], ["N", 0.9151, 0.3816, 0.9681], ["O", 0.8734, 0.8396, 0.7909], ["O", 0.2971, 0.9476, 0.8816], ["Ga", 0.0715, 0.3479, 0.6191], ["N", 0.321, 0.1313, 0.8227], ["N", 0.9, 0.9373, 0.9744], ["N", 0.6724, 0.3983, 0.7871], ["Ga", 0.8636, 0.9565, 0.7564], ["O", 0.628, 0.4106, 0.8713], ["O", 0.1967, 0.1541, 0.7394], ["Ga", 0.9831, 0.4696, 0.8715], ["Hf", 0.9601, 0.8668, 0.5137], ["O", 0.6368, 0.5536, 0.565], ["O", 0.6446, 0.7199, 0.663], ["O", 0.3613, 0.099, 0.5877], ["N", 0.2794, 0.4826, 0.6466], ["O", 0.2806, 0.5515, 0.7414], ["N", 0.388, 0.8084, 0.5363], ["Ga", 0.4304, 0.5278, 0.634], ["O", 0.6945, 0.2716, 0.6213], ["O", 0.6209, 0.7622, 0.5833], ["Hf", 0.2967, 0.3006, 0.6602], ["Hf", 0.8837, 0.8419, 0.6031], ["Ga", 0.7028, 0.5212, 0.9032], ["O", 0.79, 0.3776, 0.5456], ["O", 0.1736, 0.6064, 0.4546], ["Ga", 0.2796, 0.885, 0.928], ["Ga", 0.5833, 0.2726, 0.8009], ["O", 0.3125, 0.1029, 0.6656], ["O", 0.6723, 0.3077, 0.6973], ["O", 0.7779, 0.9512, 0.7112], ["Hf", 0.5996, 0.2397, 0.8936], ["O", 0.5237, 0.5882, 0.7379], ["O", 0.0861, 0.7642, 0.5032], ["O", 0.8475, 0.7438, 0.7062], ["O", 0.5485, 0.6928, 0.9624], ["Hf", 0.9945, 0.7047, 0.8057], ["O", 0.0335, 0.8022, 0.5737], ["O", 0.2601, 0.3357, 0.8003], ["O", 0.2139, 0.3097, 0.6017], ["O", 0.49, 0.2864, 0.9357], ["O", 0.2013, 0.9125, 0.7089], ["Ga", 0.3248, 0.9387, 0.5214], ["Ga", 0.9312, 0.5569, 0.635], ["Ga", 0.7608, 0.3829, 0.8337], ["O", 0.0507, 0.5504, 0.8326], ["N", 0.4038, 0.5798, 0.5833], ["Ga", 0.3721, 0.7423, 0.5847], ["Ga", 0.1178, 0.1207, 0.5052], ["O", 0.5535, 0.4202, 0.5096], ["O", 0.6297, 0.9564, 0.5433], ["O", 0.6395, 0.8981, 0.9456], ["O", 0.748, 0.2445, 0.9176], ["Ga", 0.9091, 0.6929, 0.9087], ["N", 0.8444, 0.1139, 0.6521], ["Ga", 0.1295, 0.8486, 0.665], ["O", 0.7009, 0.2235, 0.8381], ["O", 0.9401, 0.2826, 0.6038], ["O", 0.1623, 0.97, 0.9548], ["Ga", 0.5909, 0.3479, 0.6527]]}, "definitions": "The barrier for holes is the channel's valence edge less the insulator's, and that for electrons is the insulator's conduction edge less the channel's. By our own rule, the glass's valence edge passes over one filled level for every 20 anions, which in oxides usually puts it 0.2 to 0.7 eV under the highest, and with nitrogen can put it further. Its conduction edge passes over up to as many empty levels that are spread over fewer than ten atoms.", "run_times": ["r²SCAN and HSE06 on the channel's crystal in our DFT code (8 atoms): 118 s on 16 vCPUs (AMD EPYC).", "melt, quench and vibrations of the glass with PET-MAD, 6 runs (123 atoms): 2,699 to 3,093 s each on 4 vCPUs (AMD EPYC).", "r²SCAN relaxation of the glass in our DFT code, 6 runs (123 atoms): 178 to 800 s each on 16 vCPUs (AMD EPYC, Intel Xeon).", "levels of the glass in our DFT code, once with HSE06 and twice with dielectric-dependent PBE0, 6 runs (123 atoms): 485 to 1,873 s each on 16 vCPUs (AMD EPYC, Intel Xeon).", "melt and quench of the insulator on the channel with PET-MAD, 10 runs (277 atoms): 645 to 2,672 s each on 16 vCPUs (AMD EPYC, Intel Xeon).", "r²SCAN relaxation of the stack in our DFT code, 10 runs (277 atoms): 356 to 872 s each on 16 vCPUs (Intel Xeon)."]}